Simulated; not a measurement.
{"material": "amorphous SiO₂/largely crystalline HfO₂ with an oxide layer of 75% Be and 25% Mg", "family": "dipole layers between amorphous silica and largely crystalline hafnia", "design": {"dopant": "Be", "codopant": "Mg", "share": 25}, "added_cations_1e14_per_cm2": {"Be": 5.44, "Mg": 1.81}, "method": "Learned potentials made this structure. NEP89 quenched the two films, and PET-MAD relaxed them, and then, with every mass set to 25 u, melted the middle of the stack at 5000 K, held it at 3200 K for 4.5 ps, cooled it to 1400 K in 9 ps and then to 100 K, and relaxed it. r²SCAN at 500 eV (PAW, Γ point, dipole correction) then relaxed it for up to 12 steps, towards 0.12 eV/Å. Atoms tagged 0 stayed where the potentials put them, and those tagged 2 moved as one body. The undoped stacks' and crystalline oxides' values were calculated beforehand in the DFT code, with the same PAW files. A threshold shift is the vacuum step of a blank, which is the same stack with a layer of HfO₂, less this stack's.", "check_against_measurements": "This method missed its check: for six elements, differences between mean shifts were 0.32 V off, where 0.25 was allowed and predicting no change gives 0.44. That supports a large change's direction, and not its size. The other quantities are unchecked. No measured shift was compared for Be.", "limits": "There is no silicon channel, gate metal or fixed charge, and the layer was put at the interface by hand. The potentials have no explicit long-range electrostatics. PET-MAD's energies favour large dipoles more than r²SCAN's do, so it probably exaggerates differences between layers. The slab's free faces can set its gap. The melt's height is fixed by an assumed volume for each oxide, which the added thickness mostly repeats.", "note": "This is one small glass. Its step scatters from glass to glass by 0.6 to 1.2 V, depending on the layer, so only the mean of many is a prediction. A state's shares are as the DFT code divides it among the atoms, and another division would give other shares.", "zero_of_the_shifts": "The blank only adds HfO₂ to HfO₂, which should shift nothing, yet its vacuum step lies 0.26 ± 0.05 V from that of the stack with no layer, for an unknown cause. So the zero of these shifts is unsure by about that much, and those from the blank were mostly more negative than the measured ones.", "threshold_shift_of_all_cells_V": {"mean": 0.016, "standard_error": 0.08, "cells": 127, "mean_from_the_stack_with_no_layer": 0.277}, "r2SCAN": {"vacuum_step_hafnia_less_silica_eV": -1.353, "slab_gap_eV": 4.1, "highest_filled_state_shares": {"O": 0.93, "Si": 0.03, "Hf": 0.02, "Mg": 0.01, "Be": 0.0}, "lowest_empty_state_shares": {"O": 0.39, "Si": 0.0, "Hf": 0.61, "Mg": 0.0, "Be": 0.0}, "threshold_shift_V": 0.124, "largest_force_left_eV_per_angstrom": 0.075, "dopants": {"Be": {"effective_coordination_number": 3.03, "oxygen_bond_angstrom": 1.556, "share_of_its_oxygens_on_Si": 0.35, "share_of_its_oxygens_on_Hf": 0.65}, "Mg": {"effective_coordination_number": 4.59, "oxygen_bond_angstrom": 2.015, "share_of_its_oxygens_on_Si": 0.7, "share_of_its_oxygens_on_Hf": 0.3}}, "Si_O_Si_bridges": 44, "oxygens_on_one_Si": 8, "O_O_bonds": 0}, "structure_from_the_learned_potentials": {"cell_angstrom": [10.5, 10.5, 28.0], "elements": "O Si O O Si Si O O O O O Si O Si O Si O O Si O O O O Si Si O Si O Si O Si O O O Si Si O O Si O O O Si O Si O Si Si Si O O O Si Si O O O Si O O O O O O O Si O O O O O O O O O Hf Hf O O O O O O O O Hf O O O O O O O Hf O O O O O O Hf Hf O O O O Hf O Hf Hf O O O Hf Hf O O O O Hf O O O Hf O Hf O O O Hf Hf Hf O Hf O Hf O Hf Hf Hf Hf O O Hf Mg O Be Be O O O Be Be O Be O Mg O Be O", "tags": "1000001100100110001011011011110010101011100100010011000011100010000010102122111222221221122212122111122111111221111212211121222222222211112211111111111111111111", "positions_angstrom": [[8.483, 9.264, 9.814], [5.124, 1.172, 6.429], [5.323, 3.706, 8.767], [8.865, 1.651, 6.132], [7.66, 2.62, 6.651], [10.136, 1.412, 7.102], [7.143, 2.063, 12.74], [3.674, 0.554, 10.644], [8.237, 4.099, 6.398], [4.528, 6.225, 8.773], [10.392, 9.489, 12.018], [8.641, 9.618, 8.259], [7.549, 8.554, 5.407], [3.536, 1.212, 12.139], [3.212, 2.777, 12.089], [0.167, 6.698, 8.793], [8.772, 8.165, 7.557], [3.753, 8.69, 9.234], [2.981, 10.03, 9.593], [9.89, 0.076, 7.98], [8.68, 1.647, 10.473], [4.692, 0.856, 13.142], [0.75, 8.021, 7.997], [0.307, 7.827, 11.817], [0.994, 0.052, 11.433], [2.434, 0.303, 8.292], [7.303, 8.783, 10.834], [7.602, 7.733, 11.993], [3.893, 4.201, 11.611], [3.229, 4.418, 10.123], [5.025, 7.752, 8.817], [9.002, 6.321, 5.588], [6.125, 1.619, 10.406], [10.246, 2.674, 8.13], [9.979, 4.217, 12.2], [6.013, 2.256, 8.964], [9.87, 3.002, 13.261], [3.163, 4.462, 7.369], [10.029, 2.364, 9.851], [0.772, 5.06, 12.594], [7.259, 10.171, 11.761], [3.552, 1.296, 6.048], [1.809, 5.321, 7.067], [2.037, 0.478, 12.684], [9.44, 5.14, 6.617], [1.423, 5.681, 8.62], [2.34, 0.419, 6.683], [1.977, 5.994, 13.15], [8.935, 7.883, 5.948], [7.305, 10.165, 7.534], [1.698, 9.5, 10.435], [9.768, 7.339, 12.956], [4.047, 4.688, 8.761], [1.264, 8.144, 6.448], [5.156, 1.198, 8.067], [0.493, 4.634, 6.347], [6.117, 8.186, 9.935], [7.371, 1.276, 11.364], [0.634, 1.347, 10.538], [9.471, 5.82, 8.094], [0.996, 1.225, 6.277], [10.416, 8.448, 5.544], [1.778, 7.426, 12.35], [2.024, 6.709, 6.201], [6.22, 2.295, 5.939], [6.49, 9.203, 6.486], [7.465, 2.416, 8.255], [5.609, 8.139, 7.341], [10.421, 7.162, 10.35], [2.268, 9.375, 6.16], [10.147, 3.77, 10.626], [5.518, 10.246, 5.751], [4.453, 5.01, 22.543], [2.681, 2.521, 17.588], [6.937, 10.259, 20.775], [8.412, 3.259, 22.162], [9.717, 6.68, 18.472], [5.646, 8.464, 18.946], [0.484, 4.958, 18.893], [1.687, 3.256, 20.776], [4.455, 8.508, 22.54], [6.934, 3.26, 20.78], [9.66, 3.268, 20.575], [4.455, 1.509, 22.54], [6.154, 4.731, 14.356], [5.822, 5.01, 21.07], [4.412, 10.261, 20.583], [2.434, 0.029, 17.907], [5.601, 3.436, 16.954], [1.687, 6.756, 20.779], [2.013, 1.504, 22.59], [9.707, 1.511, 22.528], [8.638, 2.57, 16.395], [0.574, 5.006, 21.062], [1.98, 9.42, 15.201], [7.267, 8.51, 22.591], [2.012, 5.004, 22.592], [10.32, 10.036, 16.78], [3.232, 8.183, 17.967], [5.273, 1.502, 18.755], [10.038, 2.112, 14.993], [0.577, 8.505, 21.059], [4.409, 6.761, 20.584], [5.47, 4.996, 19.048], [8.327, 8.186, 18.169], [9.375, 0.311, 14.491], [6.827, 1.623, 16.962], [0.399, 1.495, 18.827], [6.892, 8.523, 16.801], [0.577, 1.505, 21.059], [7.268, 1.508, 22.59], [5.472, 10.023, 16.856], [7.936, 10.386, 16.977], [9.349, 10.358, 18.503], [4.313, 3.366, 18.49], [2.013, 8.507, 22.59], [3.334, 5.257, 17.686], [6.936, 6.759, 20.78], [1.69, 10.257, 20.774], [1.644, 5.192, 16.509], [5.608, 6.757, 16.673], [3.367, 5.342, 12.671], [9.706, 5.012, 22.536], [9.54, 3.366, 18.219], [9.707, 8.508, 22.531], [8.413, 6.757, 22.163], [4.407, 3.264, 20.585], [9.66, 6.76, 20.574], [7.265, 5.009, 22.593], [3.158, 3.255, 22.169], [8.414, 10.258, 22.16], [5.824, 1.508, 21.068], [9.663, 10.26, 20.574], [3.16, 10.255, 22.166], [0.312, 8.623, 18.958], [4.968, 4.886, 15.73], [0.406, 3.636, 16.447], [4.561, 6.741, 18.461], [3.159, 6.755, 22.169], [5.825, 8.51, 21.068], [4.31, 10.023, 18.416], [8.568, 5.084, 18.071], [8.317, 1.691, 18.703], [1.489, 8.87, 16.994], [8.723, 9.131, 13.401], [3.145, 3.923, 15.492], [8.545, 6.598, 12.405], [2.447, 2.618, 15.973], [5.456, 4.215, 11.53], [1.926, 6.128, 14.757], [8.567, 5.06, 12.287], [9.001, 9.938, 15.764], [1.765, 1.377, 18.109], [1.564, 1.596, 15.147], [1.906, 0.215, 14.474], [8.092, 8.638, 15.234], [6.87, 4.072, 12.736], [6.353, 1.488, 15.153], [5.997, 1.421, 13.718], [0.612, 6.919, 16.959]]}, "structure_after_r2SCAN": {"cell_angstrom": [10.5, 10.5, 28.0], "elements": "O Si O O Si Si O O O O O Si O Si O Si O O Si O O O O Si Si O Si O Si O Si O O O Si Si O O Si O O O Si O Si O Si Si Si O O O Si Si O O O Si O O O O O O O Si O O O O O O O O O Hf Hf O O O O O O O O Hf O O O O O O O Hf O O O O O O Hf Hf O O O O Hf O Hf Hf O O O Hf Hf O O O O Hf O O O Hf O Hf O O O Hf Hf Hf O Hf O Hf O Hf Hf Hf Hf O O Hf Mg O Be Be O O O Be Be O Be O Mg O Be O", "tags": "1000001100100110001011011011110010101011100100010011000011100010000010102122111222221221122212122111122111111221111212211121222222222211112211111111111111111111", "positions_angstrom": [[8.491, 9.265, 9.806], [5.124, 1.172, 6.429], [5.323, 3.706, 8.767], [8.865, 1.651, 6.132], [7.66, 2.62, 6.651], [10.136, 1.412, 7.102], [7.129, 2.062, 12.695], [3.651, 0.577, 10.586], [8.237, 4.099, 6.398], [4.528, 6.225, 8.773], [10.395, 9.467, 11.972], [8.641, 9.618, 8.259], [7.549, 8.554, 5.407], [3.511, 1.203, 12.083], [3.204, 2.773, 12.071], [0.167, 6.698, 8.793], [8.772, 8.165, 7.557], [3.753, 8.69, 9.234], [2.973, 10.02, 9.574], [9.89, 0.076, 7.98], [8.693, 1.687, 10.464], [4.678, 0.794, 13.04], [0.75, 8.021, 7.997], [0.328, 7.812, 11.803], [0.976, 0.032, 11.367], [2.434, 0.303, 8.292], [7.309, 8.771, 10.81], [7.644, 7.706, 11.938], [3.902, 4.18, 11.582], [3.213, 4.416, 10.112], [5.025, 7.752, 8.817], [9.002, 6.321, 5.588], [6.138, 1.569, 10.378], [10.246, 2.674, 8.13], [10.034, 4.22, 12.162], [6.013, 2.256, 8.964], [9.875, 2.934, 13.117], [3.163, 4.462, 7.369], [10.049, 2.385, 9.835], [0.81, 5.04, 12.674], [7.274, 10.159, 11.735], [3.552, 1.296, 6.048], [1.809, 5.321, 7.067], [2.018, 0.468, 12.605], [9.44, 5.14, 6.617], [1.423, 5.681, 8.62], [2.34, 0.419, 6.683], [2.035, 6.005, 13.151], [8.935, 7.883, 5.948], [7.305, 10.165, 7.534], [1.686, 9.473, 10.39], [9.802, 7.32, 12.947], [4.047, 4.688, 8.761], [1.264, 8.144, 6.448], [5.156, 1.198, 8.067], [0.493, 4.634, 6.347], [6.114, 8.18, 9.93], [7.39, 1.265, 11.336], [0.631, 1.332, 10.486], [9.471, 5.82, 8.094], [0.996, 1.225, 6.277], [10.416, 8.448, 5.544], [1.809, 7.397, 12.292], [2.024, 6.709, 6.201], [6.22, 2.295, 5.939], [6.49, 9.203, 6.486], [7.465, 2.416, 8.255], [5.609, 8.139, 7.341], [10.408, 7.147, 10.347], [2.268, 9.375, 6.16], [10.227, 3.798, 10.587], [5.518, 10.246, 5.751], [4.362, 4.952, 22.253], [2.554, 2.447, 17.389], [6.847, 10.201, 20.486], [8.322, 3.201, 21.873], [9.537, 6.65, 18.195], [5.528, 8.413, 18.645], [0.444, 4.922, 18.568], [1.597, 3.198, 20.487], [4.365, 8.45, 22.25], [6.844, 3.202, 20.49], [9.569, 3.21, 20.285], [4.365, 1.451, 22.25], [6.087, 4.714, 14.203], [5.732, 4.952, 20.78], [4.322, 10.203, 20.293], [2.268, -0.064, 17.608], [5.421, 3.448, 16.649], [1.597, 6.698, 20.489], [1.922, 1.446, 22.3], [9.617, 1.453, 22.239], [8.532, 2.596, 16.184], [0.484, 4.948, 20.772], [1.814, 9.317, 14.94], [7.176, 8.452, 22.301], [1.922, 4.946, 22.302], [10.118, 9.966, 16.537], [3.05, 8.079, 17.727], [5.19, 1.431, 18.435], [9.942, 2.034, 14.839], [0.487, 8.447, 20.77], [4.318, 6.703, 20.295], [5.383, 4.948, 18.769], [8.179, 8.142, 17.922], [9.193, 0.289, 14.311], [6.757, 1.738, 16.792], [0.286, 1.436, 18.559], [6.682, 8.463, 16.542], [0.487, 1.447, 20.769], [7.178, 1.45, 22.3], [5.147, 9.762, 16.466], [7.67, 10.352, 16.805], [9.163, 10.263, 18.252], [4.201, 3.326, 18.21], [1.922, 8.449, 22.301], [3.211, 5.166, 17.511], [6.846, 6.701, 20.491], [1.6, 10.198, 20.484], [1.502, 5.116, 16.419], [5.43, 6.693, 16.392], [3.422, 5.329, 12.66], [9.615, 4.953, 22.246], [9.469, 3.308, 18.005], [9.617, 8.45, 22.241], [8.323, 6.699, 21.874], [4.317, 3.206, 20.295], [9.57, 6.702, 20.285], [7.175, 4.951, 22.303], [3.068, 3.197, 21.879], [8.323, 10.199, 21.871], [5.734, 1.45, 20.779], [9.573, 10.202, 20.285], [3.069, 10.197, 21.876], [0.182, 8.543, 18.68], [4.734, 4.911, 15.406], [0.306, 3.542, 16.24], [4.434, 6.683, 18.193], [3.069, 6.697, 21.879], [5.735, 8.451, 20.778], [4.153, 9.947, 18.087], [8.454, 5.0, 17.912], [8.219, 1.652, 18.475], [1.321, 8.767, 16.726], [8.688, 9.109, 13.28], [2.942, 3.843, 15.285], [8.589, 6.584, 12.381], [2.283, 2.562, 15.792], [5.461, 4.171, 11.457], [2.122, 6.2, 14.752], [8.618, 5.054, 12.246], [8.764, 9.924, 15.582], [1.628, 1.288, 17.828], [1.441, 1.491, 15.012], [1.816, 0.154, 14.31], [7.942, 8.607, 15.032], [6.901, 4.063, 12.643], [6.258, 1.386, 15.036], [5.97, 1.368, 13.605], [0.387, 6.841, 16.658]]}, "run_times": ["melt and quench of 2 cells with the learned potential PET-MAD, 64 runs (160 atoms): 1,995 to 9,053 s each on 4 vCPUs (AMD EPYC, Intel Xeon).", "r²SCAN relaxation, 128 runs (160 atoms): 138 to 1,126 s each on 16 vCPUs (AMD EPYC, Intel Xeon).", "HSE06 single point, 4 runs (160 atoms): 583 to 738 s each on 16 vCPUs (Intel Xeon)."]}